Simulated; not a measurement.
{"formula": "AgCuAl2O4", "space_group": "P-6m2", "property": "point defect", "of": {"defect": "Al on Cu's site"}, "method": {"name": "r²SCAN supercell at one k-point, searched from several starting structures in PBEsol, corrected for its size, and set against HSE06's band edges", "program": "VASP 6.6.1, with our DFT code for the band edges and the permittivity, and pydefect 0.10.1 for the correction", "known_error": "This sort of defect wasn't checked systematically, but donors' levels deeper than 0.1 eV were 0.4 eV from measured ones on average, and anion vacancies' 0.6 eV; formation energies were 0.5 eV off for Schottky and Frenkel pairs, nearly all in halides, and a like calculation of neutral oxygen vacancies was 0.8 eV off."}, "notes": ["Charges from +2 to 0 were calculated, in a supercell of 96 atoms whose images lie 9.9 Å apart. There, at one mean-value k-point, away from Γ, VASP relaxed six defect structures with PBEsol, and then, with r²SCAN, the best at each charge that the defect held. A relaxation stops, often at its first step in the second functional, once it is predicted to gain under 4 meV more in the first or 8 meV in the second, and that gain is counted. One that runs out of steps may have up to 50 meV left. The size correction (after Kumagai and Oba) uses a static permittivity of 7.4 to 10.7 by axis.", "O₂ is taken as no richer than at 1000 K and 1 bar, and all else is at 0 K.", "Only the nearest neighbours are listed, so longer bonds may be left out.", "The remaining notes are on the crystal's structure and ground state.", "r²SCAN binds monovalent Cu in oxides too weakly against divalent Cu and the metal, by about 0.1 eV for each Cu atom in our test against measurement. So it makes Cu₂O unstable against CuO and Cu, though the real one is stable.", "r²SCAN puts Cu's and Ag's filled d levels too high, so such a compound's gap is typically 0.8 to 1.5 eV too narrow, and can close."], "caution": "Some of these results are doubtful; see the notes after them.", "values": {"host_band_gap_eV": 2.34, "stable_charges": [2, 1, 0], "further_charges_may_be_stable": true, "transition_levels": [{"charges": "+2/+1", "above_valence_band_eV": 1.08, "below_conduction_band_eV": 1.26}, {"charges": "+1/0", "above_valence_band_eV": 1.76, "below_conduction_band_eV": 0.58}], "formation_energy_with_fermi_level_at_valence_band_top_eV": {"+2": 2.98, "+1": 4.06, "0": 5.82}, "formation_energy_with_fermi_level_in_mid_gap_eV": 5.23, "growth_for_these_energies": {"favours_the_defect": "most", "chemical_potentials_from_elements_at_0_K_eV": {"Al": -6.28, "Cu": -0.22}, "in_equilibrium_with": ["the phases into which the crystal would decompose, in its place", "elemental Ag", "solid Al₂O₃ from the Materials Project", "solid CuAlO₂ from the Materials Project"]}, "opposite_growth": {"chemical_potentials_from_elements_at_0_K_eV": {"Al": -6.62, "Cu": -0.44}, "in_equilibrium_with": ["the phases into which the crystal would decompose, in its place", "elemental Ag", "O₂ gas at 1000 K and 1 bar", "solid CuO from the Materials Project"], "adds_to_formation_energy_eV": 0.11}, "unpaired_electrons": {"+2": 0, "+1": 1, "0": 0}, "capture_of_a_carrier": {"charge_before": 2, "captures": "electron", "zero_phonon_line_eV": 1.26, "relaxation_energy_eV": 0.28, "mean_phonon_energy_meV": 79, "huang_rhys_factor": 3.6, "classical_barrier_to_nonradiative_capture_eV": 0.84, "emission_peak_if_radiative_eV": 0.97, "emission_width_at_300_K_eV": 0.37}}, "structure": {"cell": {"a": 2.864, "c": 11.775}, "sites": [["Ag", "1a", 0, 0, 0], ["Cu", "1d", "1/3", "2/3", 0.5], ["Al", "2i", "2/3", "1/3", 0.2606], ["O", "2g", 0, 0, 0.1794], ["O", "2h", "1/3", "2/3", 0.3421]], "relaxed_in": "r²SCAN", "starting_structure": "a calculated one from the Open Quantum Materials Database"}, "ground_state": {"method": "r²SCAN", "program": "our DFT code", "energy_above_hull_meV_per_atom": 27, "magnetic_order": "none"}, "notes_on_the_results": {"notes": ["Aligned by the mean electrostatic potential, HSE06's valence-band top lies 0.83 eV below r²SCAN's, and its conduction-band bottom 0.20 eV above r²SCAN's, whose gap is 1.31 eV with the supercell's settings. Unless it is said below, a deep level stays put while those edges move, so its depth changes by that edge's shift.", "At a charge of +2, it has 2 O at 1.76 Å, where Cu had 2 O at 1.86 Å. At a charge of +1, with one unpaired electron and 62% of the atoms' spin on one Al, four Cu and two O, it has 2 O at 1.82 Å, where Cu had 2 O at 1.86 Å. At a charge of 0, it has 2 O at 1.87 Å, where Cu had 2 O at 1.86 Å.", "These energies put the crystal 27 meV per atom above its competing phases of other formulas, which is within the functional's error, so it is taken as level with them, which narrows the chemical potentials' range or fixes them.", "At a charge of +2 the defect can capture an electron from the conduction-band bottom, which frees 1.26 eV. The atoms then move, by 0.6 amu^½ Å in mass-weighted distance, and give 0.28 eV to phonons, so the emission peaks at 0.97 eV. Of that relaxation, 0.14 eV is the correction for the cell's size, mostly for the ions' polarisation beyond it. The motion and its forces are only those within the cell. By the forces that set off that motion, the phonons' mean energy is 79 meV, and so the Huang–Rhys factor is 3.6. That makes the band 0.35 eV wide at half its height in the cold, and 0.37 eV at 300 K. The two states' parabolas cross 0.84 eV up, which is the classical barrier to capture without light. Any error in HSE06's gap passes into these energies. Stiff modes rule the phonons' mean energy, so the Huang–Rhys factor is a lower bound. In our tests in GaN, this method's emission peaks were 0.15 to 0.9 eV too low.", "No run was made at a negative charge, since the search stops where PBEsol shows no level of the defect's own for more electrons, so such a state isn't ruled out."]}, "run_times": {"this_property": ["Our DFT code, r²SCAN single point (8 atoms, 128 k-points): 7 s on 4 vCPUs (AMD EPYC).", "Our DFT code, HSE06 single point with band energies (8 atoms, 300 k-points, bands at 4 k-points): 55 s on 16 vCPUs (AMD EPYC).", "Our DFT code, r²SCAN single point with band energies (8 atoms, 300 k-points, bands at 4 k-points): 6 s on 4 vCPUs (AMD EPYC).", "Our DFT code, r²SCAN DFPT Γ-point phonons, permittivity and Born charges with their ground state (8 atoms, 300 k-points, further k-points of its own for the field's response): 18 s on 16 vCPUs (AMD EPYC).", "pydefect, finite-size charge corrections, 7 runs: 2 to 3 s each on 4 vCPUs (AMD EPYC), summing to 18 s.", "Its runs, timed or not, include those on the perfect crystal, and any on an element, but not those behind its hull of competing phases."]}}